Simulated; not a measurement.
{"formula": "H2S", "space_group": "I4_1/acd", "property": "effective masses", "method": {"name": "r²SCAN+rVV10 without spin–orbit coupling or phonons, as the bare bands' conductivity masses, averaged over each edge's carriers at 300 K", "program": "The DFT code and BoltzTraP2 26.3.1"}, "notes": ["A carrier's mass is the harmonic mean over directions.", "The distance to the next band is the least at one k-point, among the states within 0.1 eV of the edge.", "Coordinates of k are in the reciprocal axes of the conventional cell.", "The remaining notes are on the crystal's structure and ground state.", "In a crystal of molecules, the gap in r²SCAN+rVV10 was typically 35 to 45% narrower than by G₀W₀ in our tests."], "caution": "Some of these results are doubtful; see the notes after them.", "structure": {"origin_choice": 2, "cell": {"a": 8.049, "c": 11.613}, "sites": [["H", "32g", 0.0192, -0.0091, 0.3344], ["S", "16e", 0.4053, 0, 0.25]], "relaxed_in": "r²SCAN+rVV10", "starting_structure": "a calculated one from the Materials Project"}, "values": {"electron_mass_mₑ": 0.71, "electron_masses_by_direction_mₑ": {"in the ab plane": 0.85, "along c": 0.54}, "electron_density_of_states_mass_mₑ": 0.72, "effective_density_of_conduction_states_at_300_K_per_cm3": 1.5e+19, "conduction_bottom_at": "Γ", "distance_to_the_next_conduction_band_eV": 0.53, "hole_mass_mₑ": 4.7, "hole_masses_by_direction_mₑ": {"in the ab plane": 4.4, "along c": 5.7}, "hole_density_of_states_mass_mₑ": 7.9, "effective_density_of_valence_states_at_300_K_per_cm3": 5.5e+20, "valence_top_at": "zone-boundary point k = (0, 0, 1)", "distance_to_the_next_valence_band_eV": 0.0}, "ground_state": {"method": "r²SCAN+rVV10", "program": "dft", "energy_above_hull_meV_per_atom": 41, "magnetic_order": "none"}, "notes_on_the_results": {"notes": ["Two bands meet at the valence top, to within 5 meV.", "The remaining notes are on the crystal's structure and ground state.", "The crystal's relaxation moved far from the starting structure.", "The crystal lies 41 meV per atom above another structure of this formula, one from the Materials Project in space group Pbcm."], "on_the_method": {"known_error": "We have no test on crystals of molecules or on bands as narrow as its holes', whose masses depend strongly on the functional, and whose real carriers often hop as small polarons."}}, "run_times": {"this_property": ["r²SCAN+rVV10 single point with band energies, 5 runs (24 atoms, 3×3×3 k-mesh): from 2 s (bands at 18 k-points) to 16 s (bands at 320 k-points) on 16 vCPUs, summing to 43 s.", "BoltzTraP2, band interpolation and Boltzmann transport (24 atoms, 6 bands, 168 irreducible k-points): 4 s on 4 vCPUs (AMD EPYC).", "Together these used 12 vCPU-minutes."]}}